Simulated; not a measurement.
{"formula": "Sc4In", "space_group": "I4/m", "property": "magnetic ground state among collinear orders", "method": {"name": "r²SCAN", "program": "dft", "known_error": "On metals with no moment on V to Ni or in an f shell in our tests, it told rightly whether a magnet has a net moment or is an antiferromagnet in 4 of 7, gave moments to 7 of 18 that have no magnetic order, and made weak magnets' moments several times too large. Its competing phases and elements may have used any of our builds. Put on one zero, their energies agreed within 0.13 meV per atom in nine of ten, but about one magnetic run in fifty ended in another state."}, "notes": ["The moments are spins alone, and a site's is that within a sphere whose radius is about 0.4 of its atom's shortest bond.", "The polarisation is averaged over about 0.1 eV.", "r²SCAN can give a metal moments that are too large, or that the real one lacks, and can choose the wrong order."], "caution": "Some of these results are doubtful; see the notes after them.", "structure": {"cell": {"a": 7.25, "c": 4.502}, "sites": [["Sc", "8h", 0.1999, 0.3928, 0], ["In", "2a", 0, 0, 0]], "relaxed_in": "r²SCAN", "starting_structure": "a calculated one from the Alexandria database"}, "values": {"magnetic_order": "ferromagnetic", "kind_of_order_is_decided_in_this_method": true, "net_moment_μB_per_formula_unit": 2.56, "magnetisation_T": 0.25, "site_moments_μB": {"Sc": 0.43, "In": -0.04}, "spin_polarisation_at_fermi_level_percent": 10, "list_of_orders": [{"order": "parallel spins", "energy_meV_per_magnetic_atom": 0}, {"order": "spins opposed in half of the Sc–Sc pairs at 3.14 Å, half at 3.24 Å and all at 3.29 Å", "energy_meV_per_magnetic_atom": 6.5}, {"order": "spins opposed in 1/4 of the Sc–Sc pairs at 3.14 Å, 1/4 at 3.24 Å and 1/4 at 3.29 Å", "energy_meV_per_magnetic_atom": 16.8}, {"order": "spins opposed in half of the Sc–Sc pairs at 3.14 Å, half at 3.24 Å and half at 3.29 Å", "energy_meV_per_magnetic_atom": 23}, {"order": "spins opposed in all of the Sc–Sc pairs at 3.14 Å, half at 3.24 Å and all at 3.29 Å (0.2 μB on only half of the Sc)", "energy_meV_per_magnetic_atom": 38}]}, "ground_state": {"method": "r²SCAN", "program": "dft", "energy_above_hull_meV_per_atom": 84}, "notes_on_the_results": {"notes": ["By their coarse meshes of k-points, the list's energies can be several meV off.", "This is the lowest state found from 11 collinear starts. The list's distances and energies, per Sc, are from rougher runs with fewer k-points, on the structure relaxed from parallel spins. With the two compared states relaxed and with the full k-points, the best other state lies 4.4 meV per Sc higher. The list leaves out further states, from +25 up."]}}